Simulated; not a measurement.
{"formula": "BaAg2O2", "space_group": "I4_1/amd", "property": "dielectric response", "method": {"name": "r²SCAN perturbation theory, at 0 K", "program": "dft", "known_error": "In our tests against measurements, in r²SCAN, electronic permittivities over 5, in transition metals' compounds, were typically 16% too high (12 crystals), and static ones under 20 in those compounds were 13% off (10, mostly measured at room temperature)."}, "notes": ["The indices and the reflectance, at normal incidence, hold well below the gap and above the vibrations, and the polarisability is by Clausius and Mossotti's relation. A single permittivity is a mean over directions, and the single index and the reflectance follow from the mean electronic permittivity. The principal indices are listed lowest first, and the birefringence is their spread.", "Tensors have x along a and y in the plane of a and b, and a Born tensor is that of the atom at its site's listed position, with a row for each direction of the field.", "The listed frequencies are harmonic, at Γ and transverse, with each degenerate set given once. Stability away from Γ wasn't calculated.", "The remaining notes are on the crystal's structure and ground state.", "r²SCAN puts Cu's and Ag's filled d levels too high, so such a compound's gap is typically 0.8 to 1.5 eV too narrow, and can close."], "caution": "Some of these results are doubtful; see the notes after them.", "values": {"static_permittivity": 16.7, "electronic_permittivity": 5.39, "ionic_permittivity": 11.3, "refractive_index": 2.32, "principal_refractive_indices": [2.319, 2.324, 2.324], "birefringence": 0.005, "reflectance_below_the_gap": 0.158, "electronic_polarisability_Å3_per_formula_unit": 13.2, "static_permittivity_tensor": [[19.9, 0, 0], [0, 19.9, 0], [0, 0, 10.4]], "electronic_permittivity_tensor": [[5.4, 0, 0], [0, 5.4, 0], [0, 0, 5.38]], "born_charges_e": [{"site": "Ag", "mean": 0.74, "tensor": [[0.16, 0, 0], [0, 1.2, 0.75], [0, 0.47, 0.86]]}, {"site": "Ba", "mean": 2.98, "tensor": [[2.76, 0, 0], [0, 2.76, 0], [0, 0, 3.4]]}, {"site": "O", "mean": -2.23, "tensor": [[-1.86, 0, 0], [0, -2.27, 0], [0, 0, -2.56]]}], "infrared_active_frequencies_cm-1": [34, 80, 86, 92, 162, 188, 454, 493], "permittivity_that_each_adds": [1.65, 0.68, 4.95, 0.25, 0.85, 1.82, 0.53, 0.57], "other_optical_frequencies_cm-1": [75, 77, 88, 91, 96, 131, 157, 388, 448, 462, 518], "highest_polar_longitudinal_frequency_cm-1": 570}, "structure": {"origin_choice": 2, "cell": {"a": 5.856, "c": 10.813}, "sites": [["Ag", "8c", 0, 0, 0], ["Ba", "4b", 0, 0.25, 0.375], ["O", "8e", 0, 0.25, 0.1363]], "relaxed_in": "r²SCAN", "starting_structure": "a calculated one from the Materials Project"}, "ground_state": {"method": "r²SCAN", "program": "dft", "energy_above_hull_meV_per_atom": 17, "magnetic_order": "none"}, "notes_on_the_results": {"notes": ["The k-mesh may be coarse for the vibrations. It wasn't refined further, since a small error in their forces would change the static permittivity by under 4%.", "Of the 11.3 that the ions add to the mean permittivity, 4.95 comes from the vibration at 86 cm⁻¹ (kinetic energy 48% Ba and 42% Ag), 1.82 from that at 188 cm⁻¹ (85% O and 14% Ag) and 1.65 from that at 34 cm⁻¹ (84% Ag and 15% Ba). The polar vibrations' mean frequency, weighted by what each adds and taken over inverse squares, is 70 cm⁻¹.", "The lowest optical vibration's kinetic energy is 84% Ag and 15% Ba, and the highest one's 85% O and 15% Ag.", "The structure's symmetry forbids piezoelectricity."]}, "run_times": {"this_property": ["r²SCAN DFPT Γ-point phonons, permittivity and Born charges with their ground state (10 atoms, 75 k-points, further k-points of its own for the field's response): 18 s on 16 vCPUs (AMD EPYC)."]}}